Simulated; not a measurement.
{"formula": "K4Au3I", "space_group": "R-3m", "property": "Mössbauer parameters", "of": {"nucleus": "197Au"}, "method": {"name": "r²SCAN", "program": "dft", "known_error": "Those of linear gold(I) were 11 to 38% too small, and those of square-planar gold(III) up to 1.9 mm/s off, most of all where the measured one is near zero."}, "notes": ["Spin–orbit coupling is left out, which can move the gradients at and beside Au and I. In our tests it moved some heavy elements' by next to nothing, and Bi's in Bi₂Se₃ by over half.", "The line was fitted to shifts from −1.47 to +2.45 mm/s, so one outside that range may be further off.", "The remaining notes are on the crystal's structure and ground state.", "In an intermetallic compound, boride, carbide or silicide of a transition metal, the gap in r²SCAN can be too wide as well as too narrow."], "values": {"sites": {"Au1": {"isomer_shift_mm_per_s": null, "quadrupole_splitting_mm_per_s": 0.15, "Vzz_1e21_V_per_m2": 1.44, "asymmetry": 0, "Vzz_axis": "along c (towards a neighbouring K)"}, "Au2": {"isomer_shift_mm_per_s": null, "quadrupole_splitting_mm_per_s": -0.14, "Vzz_1e21_V_per_m2": -1.35, "asymmetry": 0, "Vzz_axis": "along c (towards a neighbouring K)"}}}, "structure": {"cell": {"a": 5.634, "c": 28.769}, "sites": [["K", "6c", 0, 0, 0.1188], ["K", "6c", 0, 0, 0.3729], ["Au", "3a", 0, 0, 0], ["Au", "6c", 0, 0, 0.2577], ["I", "3b", 0, 0, 0.5]], "relaxed_in": "r²SCAN", "starting_structure": "a calculated one from the Alexandria database"}, "ground_state": {"method": "r²SCAN", "program": "dft", "energy_above_hull_meV_per_atom": 52, "magnetic_order": "none"}, "notes_on_the_results": {"notes": ["The parameters are for atoms at rest. Velocities are for the γ ray of 77.3 keV. The splitting has the sign of eQVzz, for the ground level's tabulated quadrupole moment Q of +547 mb (Stone, IAEA, INDC(NDS)-0833, 2021). A site's number counts its element's sites in the structure's order.", "At Au1 the isomer shift comes out as +7.84 mm/s.", "At Au2 the isomer shift comes out as +8.21 mm/s.", "By Löwdin's projections in the DFT code, Au1's d orbitals hold 9.94 electrons, and dxy + dx²−y² − (dxz + dyz)/2 − dz² is 0.00, with z along the axis of Vzz; Au2's d orbitals hold 9.95 electrons, and dxy + dx²−y² − (dxz + dyz)/2 − dz² is 0.00, with z along the axis of Vzz. These counts move charge from anions to cations, so they compare only between sites with like neighbours, and to about 0.03 electron. A positive imbalance makes Vzz more positive, but uneven p orbitals, which aren't counted, often outweigh it.", "The isomer shift is against a source in Pt, from the density at the nucleus by a straight line that is fitted to the measured shifts of 12 sites. It misses those by nearly a fifth of their range, so the shift isn't given as a value."]}, "run_times": {"this_property": ["r²SCAN single point with electric field gradients (8 atoms, 196 k-points): 17 s on 4 vCPUs (Intel Xeon).", "r²SCAN single point (8 atoms, 196 k-points): 26 s on 4 vCPUs (Intel Xeon).", "Together these used 2.9 vCPU-minutes."]}}